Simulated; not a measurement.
{"formula": "LiCmO2", "space_group": "P2_1/c", "property": "relaxed structure and formation energy", "method": {"name": "r²SCAN", "program": "dft", "known_error": "On compounds of Pa to Cm in our tests, with or without rVV10, it missed over 50 measured formation enthalpies by 0.07 to 0.08 eV per atom and 147 volumes by 2.2% on average."}, "notes": ["DFT took every step of the relaxation. No distortion of lower symmetry was looked for, except any that an order of spins or orbitals brings, so the crystal may be unstable against one.", "The values with spin–orbit coupling rest on a further run, with no atom moved and the spins started along c. All the others leave it out. With Pa to Cm we haven't tested the coupling's effect on the formation energy against measurement, and it can differ much between functionals and between programs.", "The hull is built from a list of measured and predicted phases of these elements, in the same method. Most of those were relaxed by a learned potential and then loosely by DFT, which in a few left the potential's cell as it was.", "In our tests the cohesive energies of Th to Cm missed by up to 1 eV per atom.", "The density takes Cm's mass number as 247.", "A label such as O1 counts that element's sites, in the structure's order.", "The formation energy is relative to bcc Li, antiferromagnetic distorted double hcp Cm and O₂ molecules.", "Nearly all the compounds of Cm from which the hull is built are copies of like elements' compounds, so a missing competing phase is likelier than usual.", "Curium has no stable isotope, so this crystal is radioactive.", "The gap in r²SCAN is typically 20 to 30% too narrow, by our tests.", "With spin–orbit coupling a gap in r²SCAN is usually too narrow, so it needn't be nearer the real one than the gap without.", "r²SCAN can choose the wrong magnetic order, or give one to a crystal that really has none."], "values": {"formation_energy_eV_per_atom": -2.938, "energy_above_hull_meV_per_atom": 0, "cohesive_energy_eV_per_atom": 5.7, "band_gap_eV": 3.36, "gap_is_direct": true, "least_direct_gap_eV": 3.36, "density_g_per_cm3": 9.84, "volume_Å3_per_atom": 12.07, "magnetic_order": "antiferromagnetic", "kind_of_order_is_decided_in_this_method": true, "net_moment_μB_per_formula_unit": 0.0, "formation_energy_with_spin_orbit_eV_per_atom": -2.923, "band_gap_with_spin_orbit_eV": 2.9, "dimensions_of_bonding": 3, "is_polar": false, "nearest_neighbours_Å": {"Li–O": 1.89, "Cm–O": 2.34}, "neighbours": {"Li": "4 O at 1.89 to 2.12 Å [LiO₄, with angles of 86 to 135°; 1 more O at 2.76 Å]", "Cm": "7 O at 2.34 to 2.51 Å", "O1": "2 Li at 1.89 and 1.95 Å (152° apart) and 3 Cm (1 at 2.34, 1 at 2.40 and 1 at 2.47 Å)", "O2": "2 Li at 2.08 and 2.12 Å (97° apart) and 4 Cm at 2.41 to 2.51 Å"}, "shortest_distances_of_other_pairs_Å": {"Li–Cm": 2.72, "Li–Li": 2.99, "Cm–Cm": 3.58}, "lowest_mixture_of_other_formulas": [{"formula": "Cm2O3", "space_group": "Ia-3", "share_of_atoms": 0.625, "formation_energy_eV_per_atom": -3.499, "structure_is_by_analogy": true}, {"formula": "Li2O", "space_group": "Fm-3m", "share_of_atoms": 0.375, "formation_energy_eV_per_atom": -1.982, "structure_is_from": "the Materials Project"}], "energy_above_that_mixture_meV_per_atom": -8}, "structure": {"cell": {"a": 5.73, "b": 6.04, "c": 5.718, "beta": 102.6}, "sites": [["Li", "4e", 0.1638, 0.1399, 0.1802], ["Cm", "4e", 0.2991, 0.5722, 0.1969], ["O", "4e", 0.0725, 0.6332, 0.7958], ["O", "4e", 0.4115, 0.2388, 0.9827]], "relaxed_in": "r²SCAN", "before_relaxation": {"source": "a guess, made by putting other elements into another crystal's structure, with its cell estimated from like compounds, by learned potentials and a fit to DFT's volumes", "space_group": "P2_1/c", "cell": {"a": 5.713, "b": 6.047, "c": 5.702, "beta": 102.68}, "sites": [["Li", "4e", 0.1633, 0.1396, 0.1813], ["Cm", "4e", 0.2981, 0.5707, 0.1948], ["O", "4e", 0.0722, 0.6327, 0.7958], ["O", "4e", 0.4126, 0.2384, 0.9841]]}}, "notes_on_the_results": {"notes": ["Through its 4 O, Li shares a face with 1 Cm, edges with 3 Cm, and corners with 4 Li (Li–O–Li 97 to 152°) and 5 Cm. Through its 7 O, Cm shares a face with 1 Li, edges with 3 Li and 7 Cm, and corners with 5 Li and 4 Cm.", "Another structure of this formula, one built by analogy with a form of LiGdO₂, in space group Pnma, lies 19 meV per atom above the crystal.", "The relaxed crystal is itself among the listed phases, one built by analogy with a form of LiNdO₂.", "The band gap is direct, at Γ."]}, "run_times": {"relaxation_and_ground_state": ["r²SCAN single point, 9 runs (16 atoms, spin-polarised): from 16 s (40 k-points, light settings) to 49 s (48 k-points) on 4 vCPUs, summing to 4.5 min.", "r²SCAN single point, 10 runs (spin-polarised): from 6 s (32 atoms, 20 k-points, light settings) to 56 s (16 atoms, 192 k-points) on 16 vCPUs, summing to 3.4 min.", "r²SCAN relaxation (16 atoms, 48 k-points, spin-polarised, 8 steps): 32 s on 16 vCPUs (AMD EPYC).", "r²SCAN single point with band energies, 2 runs (16 atoms, 192 k-points, spin-polarised): 35 s (bands at 6 k-points) and 96 s (bands at 123 k-points) on 16 vCPUs.", "r²SCAN single point with band energies (16 atoms, 36 k-points, bands at 12 k-points, spin-polarised): 75 s on 4 vCPUs (Intel Xeon).", "r²SCAN+SOC single point with band energies, 2 runs (16 atoms, 36 k-points): 67 s (bands at 12 k-points) and 15 min (with a search for the band edges over many further k-points) on 16 vCPUs.", "Together these used 6.4 vCPU-hours."]}}